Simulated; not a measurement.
{"formula": "Cu2CdGeSe3S", "space_group": "Cm", "property": "band gap's change with temperature", "method": {"name": "the non-adiabatic theory of Allen, Heine and Cardona, with r²SCAN's electrons and harmonic phonons from displaced atoms in a supercell, and a learned potential's thermal expansion", "program": "VASP 6.6.1, with our DFT code for the Born charges, the electronic permittivity and the expansion's effect on the gap; UPET 0.3.1 for the learned potentials; phonopy 4.13.0 to test the phonons; and our own scripts for the force constants, the longest polar waves, Fröhlich's estimate and the expansion", "known_error": "In our tests on tetrahedral group IV, III–V and II–VI semiconductors, 12 slopes near 300 K were typically 12% off measurement, mostly too gentle, and 15 zero-point shifts 40% off (most against the values in Miglio et al., arXiv:2011.12765), mostly too large in size, but other crystals may err far more: in LiH the method missed nearly all of the gap's measured fall from 0 to 300 K."}, "notes": ["Each shift, and each change of the cell, is from the static crystal, whose atoms are at rest. A band edge's shift is positive upward in energy. The edges' wave vectors are the ground state's, and a real or warm crystal may order its valleys otherwise. Excitons, spin–orbit coupling and the phonons' anharmonicity are left out.", "The thermal expansion is by the quasi-harmonic approximation to first order, in the learned potential PET-OMAD, on a structure that the potential relaxed and DFT didn't. Its strains are put on the cell that is given, and DFT gives their effect on the gap.", "Such potentials' expansions are typically 10 to 20% off measurement, and sometimes far more, and they often err on which axis expands more.", "The phonons were calculated in one supercell, of 64 atoms and with one wave vector for its electrons, and interpolated to a mesh of 16×16×14, with a correction for longer polar waves.", "The interpolation has the atoms' dipoles but not their quadrupoles, which overstates the piezoelectric coupling to sound, and can steepen the gap's fall by a few hundredths of a meV/K.", "The real gap of some compounds of Cu widens with warming. If this is such a crystal, even the slope's sign may be wrong. After our tests, and with our DFT code, this method gave PbTe +0.03 meV/K in all and −0.08 at a fixed lattice, against a measured +0.3 to +0.5 (quoted in arXiv:1809.02643).", "Fröhlich's binding, αħω, is what the field of the polar phonons alone would give a carrier at its band edge, and is only for comparison. Its mass is the square of the mean of √m over directions and over the edge's bands, a polar phonon's energy from the edge.", "The gap at 300 K is the ground state's gap plus the shift, so it has that gap's error.", "The remaining notes are on the crystal's structure and ground state.", "r²SCAN puts Cu's and Ag's filled d levels too high, so such a compound's gap is typically 0.6 to 1.1 eV too narrow, and can close."], "caution": "Some of these results are doubtful; see the notes after them.", "values": {"slope_at_300_K_meV_per_K": -0.12, "zero_point_shift_meV": -41, "shift_at_300_K_meV": -57, "change_from_0_to_300_K_meV": -16, "band_gap_at_300_K_in_r²SCAN_eV": 0.24, "by_vibrations_at_a_fixed_lattice": {"slope_at_300_K_meV_per_K": -0.02, "zero_point_shift_meV": -23, "shift_at_300_K_meV": -21}, "by_thermal_expansion": {"slope_at_300_K_meV_per_K": -0.1, "zero_point_shift_meV": -18, "shift_at_300_K_meV": -36}, "valence_edge_at_a_fixed_lattice": {"at": "Γ", "slope_at_300_K_meV_per_K": -0.04, "zero_point_shift_meV": 8, "shift_at_300_K_meV": -7}, "conduction_edge_at_a_fixed_lattice": {"at": "Γ", "slope_at_300_K_meV_per_K": -0.06, "zero_point_shift_meV": -15, "shift_at_300_K_meV": -27}, "frohlich_coupling": {"hole": 0.38, "electron": 0.12}, "frohlich_binding_meV": {"hole": 9, "electron": 3}, "frohlich_mass_m_e": {"hole": 0.67, "electron": 0.064}, "mean_electronic_permittivity": 10.8, "mean_static_permittivity": 13.6, "mean_polar_phonon_meV": 25, "mean_phonon_meV": 19, "rms_displacement_along_one_axis_pm": {"S": {"0 K": 5.1, "300 K": 10.5}, "Cu": {"0 K": 5.6, "300 K": 14.2}, "Ge": {"0 K": 4.1, "300 K": 9.5}, "Se": {"0 K": 4.3, "300 K": 10.6}, "Cd": {"0 K": 4.7, "300 K": 13.0}}, "volume_change_in_a_learned_potential_percent": {"0 K": 0.53, "300 K": 1.04}, "axes_change_at_300_K_in_a_learned_potential_percent": {"a": 0.29, "b": 0.39, "c": 0.31}}, "structure": {"cell": {"a": 8.054, "b": 8.074, "c": 6.76, "beta": 126.05}, "sites": [["Cu", "4b", 0, 0.2356, 0], ["Cd", "2a", 0.4869, 0, 0.4781], ["Ge", "2a", 0.9993, 0, 0.4831], ["Se", "2a", 0.6307, 0, 0.2102], ["Se", "4b", 0.1311, 0.2315, 0.757], ["S", "2a", 0.0929, 0, 0.2239]], "relaxed_in": "r²SCAN", "starting_structure": "a calculated one from the Open Quantum Materials Database"}, "ground_state": {"method": "r²SCAN", "program": "our DFT code", "energy_above_hull_meV_per_atom": 9, "band_gap_eV": 0.3, "magnetic_order": "none"}, "notes_on_the_results": {"notes": ["A second learned potential, PET-MAD, gives its own expansion, likewise of a structure that it relaxed, which moves the gap by −16 meV at 0 K and −30 meV at 300 K, with a slope of −0.080 meV/K.", "Halving that mesh moves the shifts at 0 and 300 K by 6 and 3 meV, and the slope by 0.01 meV/K.", "The gap is narrower than any on which the supercell's one wave vector has been tested, so that may screen the vibrations wrongly.", "In VASP's runs for the vibrations, the gap between the wave vectors of the ground state's edges is 0.30 eV before any shift."]}, "run_times": {"this_property": ["Our DFT code, r²SCAN DFPT permittivity and Born charges with their ground state (8 atoms, 245 k-points, 1,215-point k-mesh for the density and further k-points of its own for the field's response): 3.1 min on 16 vCPUs (AMD EPYC).", "The learned potential PET-OMAD, relaxation, and quasi-harmonic phonons in supercells (8-atom unit cell): 2.1 min on 4 vCPUs (AMD EPYC).", "Our DFT code, r²SCAN single point, 7 runs (8 atoms, 245 k-points): 26 to 32 s each on 4 vCPUs, summing to 3.5 min.", "Our DFT code, r²SCAN single point with band energies, 7 runs (8 atoms, 128 k-points, bands at 73 k-points): 24 to 30 s each on 4 vCPUs, summing to 3.2 min.", "The learned potential PET-MAD, relaxation, and quasi-harmonic phonons in supercells (8-atom unit cell): 2.7 min on 4 vCPUs (AMD EPYC)."]}}